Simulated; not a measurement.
{"formula": "Tl3AlBr6", "space_group": "Cmc2_1", "property": "orbital make-up of the electronic states", "method": {"name": "r²SCAN+rVV10, with Löwdin's projections of the states", "program": "our DFT code", "known_error": "In our tests on 61 crystals, our DFT code and VASP agreed within 0.05 eV on a centre and 1 point on a share nine times in ten, but another choice of orbitals often changes a share by 10 to 60% of itself, and typically moves a centre by 0.1 eV, or by 0.3 for an early metal's d and 0.7 for a metal's p."}, "notes": ["Our DFT code projects the states on free atoms' orbitals, made orthogonal by Löwdin's method, and our own script averages over energy, so counts and shares are approximate.", "A shell's centre is the mean energy of the middle 80% of its filled states, over all its element's atoms, and its marks are the means around their 10% and 90% points. Its count includes its share of the bonds, so a formally empty shell has one too.", "Energies are from the valence-band top, and states are counted down to −17 eV. A shell may have gaps between its marks, so its centre is a mean and needn't be a level. Weight in a distant band can pull a mark far out, and the centre too.", "The shares of the highest filled and the lowest empty state are means over any states that are degenerate with them. Those within 0.3 eV can differ, since a flatter band nearby can outweigh that state.", "The rest of the states lies in shells that aren't named, such as most elements' outer s, or in no orbital, as between the atoms.", "These states are calculated without spin–orbit coupling, which would split Br 4p and Tl 6p.", "The remaining notes are on the crystal's structure and ground state.", "Without spin–orbit coupling, the gap in r²SCAN+rVV10 of a halide of Tl or Pb is typically about 10% too narrow.", "With spin–orbit coupling a gap in r²SCAN+rVV10 is usually too narrow, so it needn't be nearer the real one than the gap without."], "caution": "The crystal's structure or ground state is in some doubt; see the notes after the results.", "values": {"filled_shells": {"Tl 6s": {"electrons_per_atom": 1.9, "centre_eV": -3.29, "lower_mark_eV": -4.7, "upper_mark_eV": -0.2}, "Tl 6p": {"electrons_per_atom": 0.8, "centre_eV": null, "lower_mark_eV": null, "upper_mark_eV": -0.4}, "Al 3p": {"electrons_per_atom": 1.5, "centre_eV": null, "lower_mark_eV": null, "upper_mark_eV": -2.9}, "Br 4p": {"electrons_per_atom": 5.4, "centre_eV": -1.89, "lower_mark_eV": -4.0, "upper_mark_eV": -0.4}}, "shares_within_0.3_eV_of_the_valence_band_top_percent": {"Br 4p": 70, "Tl 6s": 23, "Tl 6p": 5, "the rest": 1}, "shares_within_0.3_eV_of_the_conduction_band_bottom_percent": {"Tl 6p": 74, "Br 4p": 6, "Tl 6s": 3, "Al 3p": 2, "the rest": 15}, "shares_of_the_highest_filled_state_percent": {"Br 4p": 69, "Tl 6s": 26, "Tl 6p": 4, "the rest": 1}, "shares_of_the_lowest_empty_state_percent": {"Tl 6p": 77, "Tl 6s": 4, "Br 4p": 3, "Al 3p": 2, "the rest": 14}}, "structure": {"cell": {"a": 11.585, "b": 16.25, "c": 7.775}, "sites": [["Tl", "4a", 0, 0.0988, 0], ["Tl", "8b", 0.1779, 0.4058, 0.0309], ["Al", "4a", 0, 0.2938, 0.5933], ["Br", "4a", 0, 0.2647, 0.3048], ["Br", "4a", 0, 0.4355, 0.6388], ["Br", "8b", 0.1639, 0.2432, 0.7261], ["Br", "8b", 0.17, 0.0113, 0.2701]], "relaxed_in": "r²SCAN+rVV10", "starting_structure": "a calculated one from the Alexandria database"}, "ground_state": {"method": "r²SCAN+rVV10", "program": "our DFT code", "energy_above_hull_meV_per_atom": 50, "magnetic_order": "none"}, "notes_on_the_results": {"notes": ["Part of Tl 6p lies far down, among the s bands, which pull its lower mark down to −13.9 eV, and can pull its centre too, which comes out at −3.48 eV, so neither is given as a value.", "Part of Al 3p lies far down, among the s bands, which pull its lower mark down to −14.6 eV, and can pull its centre too, which comes out at −7.05 eV, so neither is given as a value.", "The remaining notes are on the crystal's structure and ground state.", "The crystal's relaxation moved far from the starting structure.", "The crystal's strongest bonds, judged by their lengths, formed chains before its relaxation, and now form a three-dimensional network."]}, "run_times": {"this_property": ["Our DFT code, r²SCAN+rVV10 single point with density of states (20 atoms, 36 k-points, 252-point k-mesh for the density of states): 44 s on 16 vCPUs (AMD EPYC)."]}}